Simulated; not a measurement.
{"formula": "K3FeF6", "space_group": "Fm-3m", "property": "magnetocrystalline anisotropy and orbital moments", "method": {"name": "r²SCAN with spin–orbit coupling, in the projected form, by second variation", "program": "dft", "known_error": "On insulators with first-row d³ or high-spin d⁵ ions in our tests, it missed the measured anisotropy by up to 0.35 meV per magnetic atom. On eight of those in the DFT code, second variation missed by up to 0.13 meV, which was half of that crystal's measured value, and gave the wrong sign for one with a tiny anisotropy. r²SCAN has no unique form for spins that can tilt. On 60 random magnets with small cells, in the DFT code but with older PAW data and coarser k-meshes, the spin–orbit part in its multicollinear form, which we trust less, differed from the projected form's by a median of 21%, and had the other sign for 6. In the projected form, second variation came within 10% of self-consistent runs for 56 of the 58 of those that had both."}, "notes": ["These values belong to the calculated collinear order, which may well not be the real one, and another order would have others.", "In the calculated order, spins are opposed in half of the Fe–Fe pairs at 6.21 Å and in all at 8.79 Å. The real crystal's pattern can be another.", "The anisotropy is for 0 K, and includes the dipolar energy. We haven't tested the orbital moments against measurements.", "The remaining notes are on the crystal's structure and ground state.", "In our tests on five chlorides and bromides, the gap in r²SCAN with a U was up to 1.5 eV too narrow. We have tested no fluoride, whose gap may be several eV too narrow.", "r²SCAN+U can choose the wrong magnetic order, or give one to a crystal that really has none."], "caution": "Some of these results are doubtful; see the notes after them.", "values": {"anisotropy_constant_MJ_per_m3": -0.04, "anisotropy_energy_meV_per_magnetic_atom": -0.042, "easy_plane_at_right_angles_to": "[1 1 −1]", "direction_is_clear_of_the_known_error": false, "orbital_moments_μB": {"spins along [1 1 −1]": {"Fe": 0.011}, "spins along [1 −1 0]": {"Fe": 0.011}}}, "structure": {"cell": {"a": 8.787}, "sites": [["K", "4a", 0, 0, 0], ["K", "8c", 0.25, 0.25, 0.25], ["Fe", "4b", 0.5, 0.5, 0.5], ["F", "24e", 0.28, 0, 0]], "relaxed_in": "r²SCAN+U (U = 2.5 eV on Fe)", "starting_structure": "a calculated one from the Materials Cloud three-dimensional crystals database, as copied in the data set Massive Atomic Diversity"}, "ground_state": {"method": "r²SCAN+U", "program": "dft", "energy_above_hull_meV_per_atom": 34, "magnetic_order": "antiferromagnetic", "kind_of_order_is_decided_in_this_method": false}, "notes_on_the_results": {"notes": ["Spin–orbit coupling is added to the collinear state by second variation. In r²SCAN the spin moments within atomic spheres are Fe ±4.03, F ±0.10 μB. This calculation leaves out the U, so its moments and gap differ from the ground state's. Without spin–orbit coupling, and on a rough k-mesh, the gap is about 2.9 eV.", "The spins come out lying in the plane at right angles to [1 1 −1]. Along [1 1 −1] they cost 0.042 meV per magnetic atom more, so K = −0.0398 MJ/m³. K is less than semilocal functionals usually miss by in an insulator, so which direction is easier isn't settled. The order has less symmetry than the crystal, and this is for the domain whose spins are reversed by the shortest step along [110] and kept by that along [011].", "In meV per magnetic atom, the energy along [1 −1 0] less that along [1 1 −1] is made of +0.000 from spin–orbit coupling in second variation and −0.042 from the dipolar fields between the atoms (without a sample's shape). Half the change in each element's spin–orbit energy is K +0.000, Fe +0.000, F +0.000. That splits what two elements cause together equally between them, and would add up to the first part if second order were exact.", "Orbital moments are means over a site's atoms, projected on orthogonalised (Löwdin) atomic orbitals, in second variation, and positive where parallel to the atom's spin.", "The dipolar part is summed over the spin density of the run without spin–orbit coupling. It leaves out each atom's field on itself, taking an atom to be all the points that lie nearest to it.", "In its projected form, r²SCAN sees the spin density only along the direction that is being tested, so a tilt of the spins away from that direction has no exchange field.", "By the DFT code's own check, second variation's spin–orbit part may be off even in sign, through terms of higher order in the coupling or too coarse a k-mesh.", "The finest k-mesh has 256 points, with a smearing of 0.05 eV. The directions are compared by their free energies at that smearing. The PAW data and the cutoff, of 627 eV, are the defaults of the DFT code.", "The remaining notes are on the crystal's structure and ground state.", "The crystal lies 34 meV per atom above another structure of this formula, one built by analogy with a form of Na₃FeF₆, in space group P2_1/c.", "The magnetic order is undecided, since the lowest states are too close to rank with confidence.", "The gap depends on the order: in r²SCAN+U and on the same k-points, another state, with a net moment of 5.0 μB per formula unit, has a gap that is 0.13 eV narrower."]}, "run_times": {"this_property": ["r²SCAN single point (20 atoms, 32 k-points, spin-polarised): 16 s on 4 vCPUs (Intel Xeon).", "NumPy and SciPy, dipolar sum over the spin density: 17 s on 4 vCPUs (Intel Xeon).", "r²SCAN single point with force-theorem magnetic anisotropy, continued from the converged state, 2 runs (20 atoms, 32 k-points, spin-polarised): 52 s and 2.2 min (256-point k-mesh for the non-self-consistent bands) on 4 vCPUs (Intel Xeon).", "Together these used 14 vCPU-minutes."]}}